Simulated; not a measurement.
{"formula": "Cs3Sc2US6", "space_group": "C2/m", "property": "magnetic ground state among collinear orders", "method": {"name": "r²SCAN+rVV10", "program": "dft", "known_error": "On compounds of Ce, Yb and the actinides in our tests, it told rightly whether a magnet has a net moment or is an antiferromagnet in 29 of 41, and gave moments to 30 of 43 that have no magnetic order. Its competing phases and elements may have used any of our builds. Put on one zero, their energies agreed within 0.13 meV per atom in nine of ten, but about one magnetic run in fifty ended in another state."}, "notes": ["The moments are spins alone, and a site's is that within a sphere whose radius is about 0.4 of its atom's shortest bond.", "The values with spin–orbit coupling rest on a further run, with no atom moved and the spins started along c. All the others leave it out. A small change in an actinide's spin doesn't show that the coupling matters little.", "The polarisation is averaged over about 0.1 eV.", "A partly filled 5f shell has several states in r²SCAN, and a calculation can end in one that is up to 0.1 eV per atom above the lowest, with another gap and another ranking of the magnetic orders.", "The moments on uranium are the spins alone, without the orbital moment, which opposes the spin and is usually as large or larger. The real moments on uranium, and their order, may be quite different, or they may vanish.", "r²SCAN+rVV10 can give a metal moments that are too large, or that the real one lacks, and can choose the wrong order."], "caution": "Some of these results are doubtful; see the notes after them.", "values": {"magnetic_order": "ferromagnetic", "kind_of_order_is_decided_in_this_method": false, "net_moment_μB_per_formula_unit": 3.0, "magnetisation_T": 0.11, "site_moments_μB": {"Sc": 0.07, "U": 2.45}, "spin_polarisation_at_fermi_level_percent": 88, "with_spin_orbit": {"sizes_of_spin_moments_μB": {"U": 2.3}, "net_spin_moment_μB_per_formula_unit": 2.87}, "without_it_on_the_same_k_points": {"sizes_of_spin_moments_μB": {"U": 2.48}, "net_spin_moment_μB_per_formula_unit": 3.0}, "list_of_orders": [{"order": "parallel spins", "energy_meV_per_magnetic_atom": 0}, {"order": "spins opposed in none of the U–U pairs at 6.86 Å and all at 8.30 Å", "energy_meV_per_magnetic_atom": 0.4}, {"order": "spins opposed in 2/3 of the U–U pairs at 6.86 Å and all at 8.30 Å", "energy_meV_per_magnetic_atom": 3.5}, {"order": "spins opposed in 2/3 of the U–U pairs at 6.86 Å and none at 8.30 Å", "energy_meV_per_magnetic_atom": 4.3}]}, "structure": {"cell": {"a": 6.863, "b": 11.884, "c": 8.298, "beta": 106.01}, "sites": [["Cs", "2a", 0, 0, 0], ["Cs", "4g", 0, 0.3354, 0], ["Sc", "4h", 0, 0.1668, 0.5], ["U", "2d", 0, 0.5, 0.5], ["S", "4i", 0.2086, 0, 0.6774], ["S", "8j", 0.2348, 0.3247, 0.6785]], "relaxed_in": "r²SCAN+rVV10", "starting_structure": "a calculated one from the Alexandria database"}, "ground_state": {"method": "r²SCAN+rVV10", "program": "dft", "energy_above_hull_meV_per_atom": 13}, "notes_on_the_results": {"notes": ["By their coarse meshes of k-points, the list's energies can be several meV off.", "The magnetic order is undecided, since the lowest states are too close to rank with confidence. One of them has opposed spins and no net moment, and the values are for another.", "This is the lowest state found from eight collinear starts. The list's distances and energies, per U, are from rougher runs with fewer k-points, on the structure relaxed from parallel spins. With the full k-points, and relaxed only where that promised a gain, the best other state lies 0.8 meV per U higher. The list leaves out further states, from +7.1 up.", "The minority spin has a gap of 2.36 eV, with the Fermi level within 0.05 eV of its upper edge. r²SCAN puts the filled 5f levels of uranium too high and the empty ones too low, which can close a gap, and then makes its magnetic order and spin polarisation unreliable.", "The ground state's bands, in r²SCAN+rVV10, touch or overlap only slightly, and that functional can close a real gap."]}}